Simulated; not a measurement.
{"formula": "Ti6NiZn5", "space_group": "Immm", "property": "electric field gradients and quadrupole couplings", "method": {"name": "r²SCAN", "program": "our DFT code", "known_error": "In our tests on 74 crystals, none a known magnet or with a U, 83 quadrupole couplings lay typically 10% from the measured ones, but small ones can be far off, and in four salts with nearly degenerate d orbitals Fe's Mössbauer splittings were mostly 1.6 to 3 times too large."}, "notes": ["The gradients are for atoms at rest. Vzz is the tensor's principal value of largest size. A coupling is the size of eQVzz/h, for the isotope's tabulated quadrupole moment Q (Stone, IAEA, INDC(NDS)-0833, 2021). A site's number counts its element's sites in the structure's order.", "The gradient at Ni is less sure than the known error says. In our repeats of gradients over 0.3 × 10²¹ V/m² that passed our other checks, our DFT code's and VASP's sizes differed by over a quarter at 17 of 48 sites of Ni and 12 of 44 of Ir, against 4% of all others.", "The remaining notes are on the crystal's structure and ground state.", "r²SCAN can give a metal moments that are too large, or that the real one lacks, and can choose the wrong order."], "caution": "Some of these results are doubtful; see the notes after them.", "values": {"sites": {"Ti1": {"Vzz_1e21_V_per_m2": -1.4, "asymmetry": 0.39, "isotope": "49Ti", "quadrupole_coupling_size_MHz": 8.35, "highest_NQR_line_MHz": 1.76}, "Ti2": {"Vzz_1e21_V_per_m2": -1.65, "asymmetry": 0.16, "isotope": "49Ti", "quadrupole_coupling_size_MHz": 9.84, "highest_NQR_line_MHz": 2.1}, "Ni": {"Vzz_1e21_V_per_m2": 1.61, "asymmetry": 0.25, "isotope": "61Ni", "quadrupole_coupling_size_MHz": 6.31, "highest_NQR_line_MHz": 3.19}, "Zn1": {"Vzz_1e21_V_per_m2": -0.41, "asymmetry": 0.84, "Vzz_axis": "at 24° to its shortest bond (to Ti)", "isotope": "67Zn", "quadrupole_coupling_size_MHz": 1.2, "highest_NQR_line_MHz": 0.327}, "Zn2": {"Vzz_1e21_V_per_m2": 0.55, "asymmetry": 0.5, "Vzz_axis": "along c", "isotope": "67Zn", "quadrupole_coupling_size_MHz": 1.62, "highest_NQR_line_MHz": 0.465}, "Zn3": {"Vzz_1e21_V_per_m2": -0.3, "asymmetry": 0.71, "Vzz_axis": "at 71° to its shortest bond (to Ti)", "isotope": "67Zn", "quadrupole_coupling_size_MHz": 0.875, "highest_NQR_line_MHz": 0.243}}}, "structure": {"cell": {"a": 4.449, "b": 6.124, "c": 13.279}, "sites": [["Ti", "4g", 0, 0.2363, 0], ["Ti", "8l", 0, 0.2578, 0.3389], ["Ni", "2b", 0, 0.5, 0.5], ["Zn", "2c", 0.5, 0.5, 0], ["Zn", "4i", 0, 0, 0.1743], ["Zn", "4j", 0.5, 0, 0.3324]], "relaxed_in": "r²SCAN", "starting_structure": "a calculated one from the Alexandria database"}, "ground_state": {"method": "r²SCAN", "program": "our DFT code", "energy_above_hull_meV_per_atom": 45, "magnetic_order": "antiferromagnetic"}, "notes_on_the_results": {"notes": ["At Ti1, Ti2 and Ni, a coarser mesh of k-points may change the gradient by up to a quarter, or by 0.04 × 10²¹ V/m² where it is small.", "The gradients are those of the magnetic state, whose order, uneven filling of the orbitals or slight distortion can give a site a gradient or an asymmetry that the structure's symmetry forbids. Where it makes a site's atoms differ, the largest is given. Vzz runs from −1.65 to −1.13 at Ti2. An NQR line leaves out the hyperfine field of that order, which would split it.", "Where the asymmetry is near 1, Vzz's sign and axis say little.", "The remaining notes are on the crystal's structure and ground state.", "In its magnetic order, a distortion strains the crystal by up to 0.3% and shifts atoms by up to 0.03 Å, which is averaged out in the structure that is given."]}, "run_times": {"this_property": ["Our DFT code, r²SCAN single point with electric field gradients, 2 runs (24 atoms, spin-polarised): 84 s (288 k-points) and 2.5 min (600 k-points) on 16 vCPUs (AMD EPYC)."]}}